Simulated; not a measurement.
{"film": "amorphous In–Ga–Zn oxide (In:Ga:Zn = 1:2:1)", "defect": "two H in an oxygen vacancy", "series": "Pairs of H in oxygen vacancies in amorphous In–Ga–Zn oxide (In:Ga:Zn = 1:2:1), from site to site", "method": "Plane-wave PAW DFT in our DFT code, at the one k-point (¼, ¼, ¼) and at the film's own fixed lattice. r²SCAN found the structures, with the middle of a smooth cutoff at 330 eV in the searches and then at 540 eV. HSE06, DD-PBE0 and HISS are single points at those structures, at 510 eV. DD-PBE0 has 1/ε∞ = 0.287 of exact exchange, by the film's calculated ε∞, and HISS is a double range-separated hybrid. An even number of electrons was relaxed without spin, and then tested for a lower magnetic state in r²SCAN, but in the hybrids only at saddles with a narrow gap. \"HSE06, relaxed\" is no single point, but has each structure converged again in HSE06. At each charge DFT relaxed starting structures about the site, and for a full shell that stayed there a learned potential proposed more. The lowest form at the site was taken, which needn't be the lowest in the cell. Where hops were searched, it then settled, step by step, into any lower minimum that it reaches with its electrons kept, either over less than 0.2 eV or, if that minimum is no hop away, by a way no higher than its lowest hop. Values are for the settled form unless they say otherwise. At charge 0 only forms with both H on metals were searched, and others may lie lower. At +2, which was searched less widely, the pair is H₂, or one H on metal with a hydroxyl near it. A formation energy has the Fermi level at the conduction edge, counts O from ½O₂ and H from ½H₂ at rest, and has Kumagai and Oba's correction for a charge's images. A level (q/q′) is the Fermi level at which those charges tie. Levels are counted from the same method's conduction edge in the perfect cell, with its atoms at rest, so a negative one is in the gap and a positive one in the band. That edge is at Γ, from a 2×2×2 mesh. Electrons that spread over more than a quarter of the atoms are the band's, and give no value. Atoms' shares and charges, lengths and harmonic wavenumbers are r²SCAN's. A free energy adds the ideal gas and three modes for each atom that comes or goes, and no other change in the film's vibrations or edges. To see whether the glass itself had relaxed, each full shell's form was undone, with any missing O put back in the best of up to 25 holes. A form one hop away wasn't, and may include such a gain. It's the end of one of the lowest few hops, and others may end lower. In, Ga and Zn count as bonded to O within 2.65, 2.35 and 2.5 Å, and to H within 2.45, 2.2 and 2.25. A bond to O is broken or made if it passes that by 0.15 Å on both sides. Coordinates are in Å from the O, the vacant site, the H or the middle of two H.", "film's_making": "The film is modelled by 8 cubic, periodic and stoichiometric cells of 171 atoms, with no surface and no hydrogen of their own. A learned potential cooled each from a melt, at 10 K/ps from 1,900 to 700 K, at no pressure. r²SCAN relaxed the cells to zero pressure, though a cube keeps a shear stress of about 1 GPa, and aged them: it put a vacancy (neutral, and +2) or a proton at each O, or a hydride beside each metal atom, relaxed, undid that and relaxed again, and kept any form that was over 0.04 eV lower with no O–O or metal–metal bond. A wider search can still find lower ones. A sputtered or ALD film isn't made so, and its structure may differ.", "known_errors": "At 34 sites r²SCAN's search was repeated with twice the effort and another seed. Of their 60 forms, 49 kept their energy within 0.05 eV. Seven came out lower, by up to 0.4 eV (about 30% of r²SCAN's gap), and four higher, by up to 0.75. Forms in five compositions were relaxed again in cells eight times as large, in r²SCAN at the lower cutoff and with no new search. Some bare vacancies then gave their electrons to the band, and fell by 0.4 to 1.5 eV (30% of r²SCAN's gap or more), so the small cell can hold forms that a film wouldn't. They were all three neutral ones whose filled level lay within 0.3 eV of the conduction edge, three of 13 from there to 0.7, and seven of nine at +1 within 0.6, but none of 13 deeper forms. With electrons kept at the defect, 39 levels moved by 0.05 eV (root mean square; 4% of that gap), and 81 formation energies by 0.06, but 20 others, in which more than five atoms move over 0.5 Å, by 0.18 (15%). At the same structures, 16 r²SCAN levels differed in VASP by 0.04 eV, and 40 formation energies by 0.07 (root mean squares; 3 and 5% of the gap). From each method's conduction edge, 29 levels lay on average 0.57 eV higher in r²SCAN than in the RPA with G₀W₀'s edge, and 0.40 higher in HSE06 (19 and 14% of G₀W₀'s gap). DD-PBE0's and HISS's differed from the RPA's by 2 and 5% of it (root mean squares), though their gaps are 17% wider.", "lab_check": "We found no measured thermodynamic level or formation energy of this defect in an amorphous film, so those and their trends with composition are unchecked. HSE06's gap of amorphous InGaZnO₄ is 21% under measured ones, and DD-PBE0's and HISS's are 8 to 9% over.", "cell": {"atoms": "In18 Ga36 Zn18 O99", "side_Å": 12.88, "film's_density_g/cm³": 5.66}, "site": "cell 2, site 126 (In3), an O that was chosen at random, apart from its cell's others, but its defect then led to a lower form of the cell, in which it needn't be a typical one", "that_O_in_the_perfect_film": {"its_metals_(and_how_many_O_each_has)": "In at 2.03 Å (5 O), In at 2.09 Å (5 O), In at 2.11 Å (6 O)", "Bader_charge_e": -1.27, "electron's_potential_energy_over_the_mean_at_O_eV": 0.36, "atoms_within_3.5_Å_xyz": "O 0.00 0.00 0.00; In -0.10 -1.59 -1.25; In 1.88 -0.08 0.91; In -0.19 2.10 0.12; O 1.97 -1.87 -0.57; O 1.46 1.96 1.54; O 1.59 2.34 -1.06; O -1.38 2.27 -1.61; O -2.22 -1.21 -1.90; O -1.80 2.14 1.52; O 1.57 -1.75 2.18; Ga -2.20 0.75 -2.25; O -0.41 -3.35 -0.20"}, "cell's_gap_eV": {"r²SCAN": 1.76, "HSE06": 2.91, "DD-PBE0": 3.97, "HISS": 3.84, "HSE06, relaxed": 2.96}, "calculated_static_permittivity_in_the_correction": 12.2, "charges": [{"charge": "+2", "starting_structures": "31", "hydrogen_is": "one H on metal and a hydroxyl", "hydrogen": [{"nearest_O_Å": 2.414, "its_metals": "In at 1.76 Å (5 O), Ga at 2.06 Å (4 O)", "other_H_Å": 3.517, "Bader_charge_e": -0.42}, {"nearest_O_Å": 0.972, "next_O_Å": 2.36, "between_those_O_Å": 3.27, "nearest_O's_metals": "In at 2.17 Å (6 O), In at 2.21 Å (6 O), In at 2.63 Å (5 O)", "other_H_Å": 3.517, "Bader_charge_e": 0.6}], "has_settled_at_another_O_site": {"its_metals_(and_how_many_O_each_has)": "Ga at 1.95 Å (5 O), Zn at 2.01 Å (5 O), In at 2.12 Å (5 O), In at 2.25 Å (6 O)", "Bader_charge_e": -1.31, "electron's_potential_energy_over_the_mean_at_O_eV": 0.07}, "from_the_chosen_site_Å": 0.02, "film's_change": {"furthest_move": "O by 2.58 Å", "move_over_0.5_Å": "3 O, 1 In and 2 Zn", "bonds_broken": "2 In–O, 2 Ga–O and 3 Zn–O", "bonds_made": "3 In–O, 2 Ga–O and 2 Zn–O"}, "atoms_within_3.5_Å_xyz": "O 0.29 -0.06 0.79; H -0.14 0.13 -1.75; H 0.14 -0.13 1.75; In -0.25 2.00 0.20; In -0.07 -1.58 -1.32; In 2.34 0.26 0.17; O 1.59 1.89 -1.02; O 1.97 -1.85 -0.58; O -1.44 2.15 -1.51; O -1.80 1.97 1.60; Ga -2.06 0.60 -2.33; O 1.67 2.49 1.34; O -2.28 -1.36 -1.94; O -0.39 -3.31 -0.23", "H's_wavenumbers_cm⁻¹": [3648, 1666, 830, 819, 718, 664], "formation_energy_eV": {"r²SCAN": 1.88, "HSE06": 2.19, "DD-PBE0": 3.13, "HISS": 3.2, "HSE06, relaxed": 2.27}, "of_which_the_images'_correction_in_r²SCAN_eV": 0.4, "to_add_for_a_free_energy_eV": {"note": "Those two gases can't be in equilibrium together. In H₂, water sets a far lower potential for O, which wasn't calculated."}}, {"charge": "+1", "starting_structures": "2, of which 1 trapped their charge elsewhere in the film and 1 gave electrons to the conduction band", "no_form": "r²SCAN found none here, and the hybrids weren't tried."}, {"charge": "0", "starting_structures": "39", "hydrogen_is": "two H on metals", "hydrogen": [{"nearest_O_Å": 2.736, "its_metals": "In at 1.82 Å (5 O), In at 2.00 Å (5 O)", "other_H_Å": 2.419, "Bader_charge_e": -0.44}, {"nearest_O_Å": 2.373, "its_metals": "In at 1.77 Å (4 O), Ga at 1.95 Å (4 O)", "other_H_Å": 2.419, "Bader_charge_e": -0.43}], "from_the_chosen_site_Å": 0.51, "film's_change": {"furthest_move": "O by 0.54 Å", "move_over_0.5_Å": "1 O", "bonds_broken": "1 Zn–O", "bonds_made": "1 Ga–O"}, "atoms_within_3.5_Å_xyz": "H 0.21 0.03 1.19; H -0.21 -0.03 -1.19; In -0.15 1.91 0.62; In -0.03 -1.78 -0.97; In 2.02 -0.12 1.24; O 1.68 1.74 -0.51; O -1.32 2.06 -1.11; O 1.99 -1.86 -0.18; Ga -1.98 0.47 -1.85; O -2.23 -1.54 -1.53; O -1.70 1.83 2.04; Zn 1.58 1.61 -2.40; O 1.72 2.27 1.87; O -0.31 -3.41 0.26", "H's_wavenumbers_cm⁻¹": [1663, 1440, 1061, 941, 699, 509], "formation_energy_eV": {"r²SCAN": 3.67, "HSE06": 3.61, "DD-PBE0": 3.66, "HISS": 3.99, "HSE06, relaxed": 3.62}, "a_lower_form_one_hop_away": {"hop": "from two H on metals to one H on metal and a hydroxyl", "barrier_in_r²SCAN_eV": 0.96, "formation_energy_eV": {"r²SCAN": 3.49, "HSE06": 3.42, "DD-PBE0": 3.52, "HISS": 3.98, "HSE06, relaxed": 3.43}}, "to_add_for_a_free_energy_eV": {"for its H, against 0.05 bar of H₂": {"100 °C": 0.62, "250 °C": 0.86}, "note": "Those two gases can't be in equilibrium together. In H₂, water sets a far lower potential for O, which wasn't calculated."}}], "level_(+2/0)_from_the_conduction_edge_eV": {"r²SCAN": 0.9, "HSE06": 0.71, "DD-PBE0": 0.27, "HISS": 0.4, "HSE06, relaxed": 0.67}, "that_level_with_the_lower_forms_one_hop_away_eV": {"r²SCAN": 0.81, "HSE06": 0.62, "DD-PBE0": 0.19, "HISS": 0.39, "HSE06, relaxed": 0.58}, "stable_charge_at_the_conduction_edge,_before_any_hop": {"r²SCAN": "+2", "HSE06": "+2", "DD-PBE0": "+2", "HISS": "+2", "HSE06, relaxed": "+2"}, "those_methods_agree_on_it": true, "notes": ["Adding this defect and undoing it lowered the cell by 0.07 eV in r²SCAN, so the search began again from the lower cell, in which the chosen O may have moved, and all values are counted from that."], "note_on_the_runs": "A run of rough relaxations has up to four, with the time of all and the steps of the longest.", "run_times": ["rough r²SCAN relaxations of a search, in our DFT code, 56 runs (171 to 172 atoms): 50 to 837 s each on 8 vCPUs (AMD EPYC).", "relaxations with a learned potential, and not DFT, 4 runs (172 atoms): 3 to 7 s each on one shared H100.", "r²SCAN relaxation and single point, in our DFT code, 3 runs (171 to 172 atoms): 206 to 262 s each on 8 vCPUs (AMD EPYC).", "single points in HSE06, DD-PBE0, HISS, with the search for lower states, in our DFT code, 3 runs (171 to 172 atoms): 48 to 63 s each on one H200.", "HSE06 relaxation and single point, in our DFT code, 3 runs (171 to 172 atoms): 23 to 26 s each on one H200.", "r²SCAN force constants by finite differences, in our DFT code, 3 runs (171 to 172 atoms): 266 to 772 s each on 8 vCPUs (AMD EPYC).", "the molecule O₂ in each method, in our DFT code (2 atoms): 88 s on one H200.", "the molecule H₂ in each method, in our DFT code (2 atoms): 43 s on one H200.", "single points in r²SCAN, HSE06, DD-PBE0, HISS, with the search for lower states, in our DFT code (171 atoms): 134 s on one H200.", "single points in HSE06, with the search for lower states, in our DFT code (171 atoms): 35 s on one H200.", "r²SCAN relaxation and single point, in our DFT code (171 atoms): 14 s on one H200."]}